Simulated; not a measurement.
{"formula": "BiNiSe", "space_group": "Pmn2_1", "property": "Bader charges", "method": {"name": "r²SCAN, with Bader's analysis of the density", "program": "our DFT code", "known_error": "In our tests on over 100 crystals, our DFT code's and VASP's mean charges of an element differed by 0.01 e in the median, and by about 0.3 e at most, in perchlorates, where our DFT code's match a calculation with all the electrons."}, "notes": ["A Bader charge is not an oxidation state: in a salt it's usually smaller, and in an alloy it also counts how the atoms share the space.", "Our own script averages the atoms' charges, and gives any maximum of the density on a bond between two like atoms of a non-metal or metalloid to those atoms.", "Electrons between the atoms, as in an electride, count as an atom's unless the density has a maximum there.", "The values leave out spin–orbit coupling."], "caution": "The crystal's structure or ground state is in some doubt; see the notes after the results.", "structure": {"cell": {"a": 3.873, "b": 5.162, "c": 6.243}, "sites": [["Bi", "2a", 0, 0.0262, 0], ["Ni", "2a", 0, 0.2863, 0.3665], ["Se", "2a", 0, 0.4644, 0.7282]], "relaxed_in": "r²SCAN", "starting_structure": "a calculated one from the Alexandria database"}, "values": {"mean_charges_e": {"Bi": 0.49, "Ni": 0.12, "Se": -0.61}, "mean_basin_volumes_Å3": {"Bi": 25.4, "Ni": 13.0, "Se": 24.0}}, "ground_state": {"method": "r²SCAN", "program": "our DFT code", "energy_above_hull_meV_per_atom": 12, "magnetic_order": "ferromagnetic"}, "notes_on_the_results": {"notes": ["The remaining notes are on the crystal's structure and ground state.", "DFT often gives a metal weak moments that the real one lacks, so this one's may not be real."]}, "run_times": {"this_property": ["Our DFT code, r²SCAN single point with Bader charges (6 atoms, 704 k-points, spin-polarised): 4.2 min on 4 vCPUs (Intel Xeon)."]}}